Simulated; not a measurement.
{"title": "NH₂N(CH₃)₂(g) → NH₂* + N(CH₃)₂*, at two bonded surface atoms (bare In and bare P) on InP(110)", "sort": "dissociative adsorption", "process": "epitaxy on InP from the vapour, or its doping, pretreatment or contamination", "equation": "NH₂N(CH₃)₂(g) → NH₂* + N(CH₃)₂*", "surface": "InP(110): unreconstructed, and the face of cleavage rather than the usual one of growth. It is clean. The site is two bonded surface atoms (In and P), which are bare. In the equation, * marks a group on the surface.", "molecules": ["1,1-dimethylhydrazine"], "series": [{"series": "dissociative adsorption, as the reaction changes (crystal: InP; face: (110); cover of the other sites: none; at two bonded surface atoms (bare In and bare P))", "what_changes": "the reaction", "here": "NH₂N(CH₃)₂(g) → NH₂* + N(CH₃)₂*"}, {"series": "dissociative adsorption, as the face changes (reaction: NH₂N(CH₃)₂(g) → NH₂* + N(CH₃)₂*; crystal: InP; cover of the other sites: none)", "what_changes": "the face", "here": "(110), at two bonded surface atoms (bare In and bare P)"}, {"series": "dissociative adsorption, as the crystal changes (reaction: NH₂N(CH₃)₂(g) → NH₂* + N(CH₃)₂*; face: (110); cover of the other sites: none; site: two bonded surface atoms)", "what_changes": "the crystal", "here": "InP, at two bonded surface atoms (bare In and bare P)"}], "method": {"slab": "The slab has 5 atomic layers, and was built at the bulk's r²SCAN+rVV10 lattice constants. Its lowest layer is held, as is the underside's ending of H. The top's reconstruction and cover were chosen, and weren't tested against others. For this record DFT relaxed all but the 24 held atoms of the slab's 72 (In₃₀P₃₀H₁₂), in a periodic cell of 12.49 by 11.77 Å at 90° (1.47 nm²) that is 27.5 Å high. Any DFT that went into making the slab beforehand, as for its lattice constants, was done in our DFT code, another plane-wave PAW code.", "dft": "Plane-wave PAW DFT in VASP 6.6.1, with a cutoff of 500 eV, a 2×2 mesh of k-points shifted from Γ by 0.5 and 0.5 of a step, Gaussian smearing of 0.02 eV and a dipole correction. Each gas is one molecule in a box, at the same cutoff. The PAW datasets are VASP's C_GW_new, H_GW, In_d, N_GW_new and P_h, whose projectors are applied in real space on slabs. Structures were converged on r²SCAN+rVV10's own forces, to 0.03 eV/Å unless a doubt says otherwise, by our optimiser, in which a learned potential only chooses the next point, or for some of this step's minima by a preconditioned L-BFGS on DFT's forces alone. Each energy is then a single point from a fresh start, with its total moment held at a whole number. Where a closed shell on a slab had orbitals that polarise easily, or a narrow gap, a start with opposed moments was tried too, and a triplet if that won, if the gap was narrow or, in r²SCAN+rVV10, if one atom had filled and empty levels close together. A molecule with a small gap was tried at other total moments. Other methods began from r²SCAN+rVV10's moments, and on a slab kept an open shell's total. The lowest state is given, and that search can miss a lower one. The values in HSE06-D3(BJ), rev-vdW-DF2 and RPBE are such single points on r²SCAN+rVV10's structures, and not those methods' own minima or saddles. RPBE has no dispersion term, so can put a state that dispersion binds, as it does a large adsorbed molecule, far too high. Short launches in RPBE start each run, seed its spins, and print the charges of r²SCAN+rVV10's orbitals, which they then hold still. Their energies and forces, of which VASP can warn, aren't used.", "search": "Paths were searched with the potential PET-MAD (PET-MAD-S 1.6, learned from r²SCAN without spin), with D3(BJ) added. From 2 choices of reacting atoms it relaxed 103 poses with the bonds half made, tried to climb from 17 of them to saddles, and drove the bonds from 10 other starts, and found 22 paths, repeats included. The choices were of these sorts: NH₂ goes to the In atom and N(CH₃)₂ to the P atom; NH₂ goes to the P atom and N(CH₃)₂ to the In atom. 2 of the lowest paths were then tried in DFT. The record gives one that runs downhill from the gas if there is one, and otherwise the lowest, preferring those without side reactions. Each saddle has a negative curvature in DFT, and was followed down on both sides. A lower path, or another reaction altogether, may exist. Any barrier between the gas and the path's start wasn't searched for in DFT.", "zero_point_terms": "They are harmonic, from the vibrations of 18 atoms at and around the reacting bonds, with all the others held. Each is for r²SCAN+rVV10's own states, and needn't suit a method whose value is between others. DFT's are from central differences of 0.03 Å, which soften the turning of an X–H, so that a free H₂'s or HF's reads up to about 200i cm⁻¹. "}, "known_errors": ["This sort of step missed our check against measurements. Against 3 measured activation energies of hydrides' and HCl's sticking on Si(001) and Ge(001), with zero-point terms added and the lowest of our mechanisms for each, r²SCAN+rVV10 was off by 0.33 eV on average (98% of their mean size), and too low in each. On the same structures the error was 0.26 eV (77%) in HSE06-D3(BJ), 0.21 eV (62%) in rev-vdW-DF2, 0.19 eV (57%) in RPBE. An apparent activation energy of sticking is only a rough measure of the saddle's energy from the gas. These checks, and any counts of repeated searches, are from calculations in our DFT code, another code. On our DFT code's structures for 81 cases, VASP's barriers and energies differed from that code's by a mean 0.016 eV in r²SCAN+rVV10 (1.4% of their mean size), by 0.009 eV or less in HSE06-D3(BJ) and RPBE (under 1%), and by 0.031 eV in rev-vdW-DF2 (3%). In the 38 quickest of 64 cases that were repeated whole, r²SCAN+rVV10's values differed by a median 0.013 eV (1%). But three of those searches ended with another path or site, and had values up to fourfold, or 1.5 eV, apart.", "In 94 random steps of this kind, a second search with two to four times the tries found a path more than 0.1 eV lower, or one with no barrier, in 6, where barriers averaged 1.0 eV. Six slower ones hadn't ended, and neither search can find a mechanism that wasn't among its routes.", "In our DFT code, a finer k-mesh moved barriers and reaction energies by under 0.01 eV on average (under 1%), and by 0.17 eV at most.", "Energies are electronic ones, extrapolated to no smearing, with no zero-point, thermal or entropy terms and no spin–orbit coupling. They hold for this slab and coverage, and the slab's size wasn't varied for this case."], "reacting_bonds": {"site_and_mechanism": "NH₂ goes to the P atom and N(CH₃)₂ to the In atom", "bonds_to_form": ["N73–P4", "N74–In8"], "bonds_to_break": ["N73–N74"]}, "outcome": "One saddle was found on the path.", "values": [{"quantity": "barrier", "definition": "The energy of the saddle less that of the adsorbed complex. The path itself starts 0.07 eV above the latter, and no barrier between those two was calculated.", "eV": null, "withheld_because": ["The single point of the saddle, whose energy is the one used, lies 0.29 eV below the run that made its structure, so the two are probably in different electronic states."]}, {"quantity": "saddle's energy from the gas", "definition": "The energy of the saddle less that of the reactants apart. It's negative where the saddle lies below the gas's level.", "eV": null, "withheld_because": ["The single point of the saddle, whose energy is the one used, lies 0.29 eV below the run that made its structure, so the two are probably in different electronic states."]}, {"quantity": "reverse barrier", "definition": "The energy of the saddle less that of the path's end.", "eV": null, "withheld_because": ["The single point of the saddle, whose energy is the one used, lies 0.29 eV below the run that made its structure, so the two are probably in different electronic states."]}, {"quantity": "adsorption energy", "definition": "The energy of the adsorbed complex less that of the reactants apart. It's negative where the gas binds, before it reacts. Only places near the reacting sites were searched.", "eV": {"r²SCAN+rVV10": -1.41, "HSE06-D3(BJ)": -1.43, "rev-vdW-DF2": -1.25, "RPBE": -0.56}, "agreement": "The slab's 3 methods with dispersion agree on the sign, and span 0.18 eV, or 13% of r²SCAN+rVV10's value. RPBE, without dispersion, has the same sign as r²SCAN+rVV10.", "zero_point_term_to_add_eV": {"r²SCAN+rVV10": 0.06}}, {"quantity": "reaction energy", "definition": "The energy of the path's end less that of the reactants apart. It's negative where the step releases energy. The product is the minimum in which this path ends, and may not be the lowest.", "eV": {"r²SCAN+rVV10": -0.93, "HSE06-D3(BJ)": -0.87, "rev-vdW-DF2": -0.83, "RPBE": 0.1}, "agreement": "The slab's 3 methods with dispersion agree on the sign, and span 0.10 eV, or 11% of r²SCAN+rVV10's value. RPBE, without dispersion, has the opposite sign to r²SCAN+rVV10.", "zero_point_term_to_add_eV": {"r²SCAN+rVV10": -0.03}}, {"quantity": "reaction energy to the lowest product found", "definition": "The same equation's energy, to the lowest product of a separate search over sites and conformers, which a learned potential proposed and DFT relaxed. No path to that product was calculated. This case's series take this value. Its route or site, before it relaxed: NH₂ goes to the In atom and N(CH₃)₂ to the P atom. In it P4 is bonded to N74, In7, In16 and In8; In8 is bonded to N73, P5, P20 and P4; N73 is bonded to H84, H83 and In8; N74 is bonded to C75, C79 and P4.", "eV": {"r²SCAN+rVV10": -1.57, "HSE06-D3(BJ)": -1.6, "rev-vdW-DF2": -1.42, "RPBE": -0.63}, "agreement": "The slab's 3 methods with dispersion agree on the sign, and span 0.18 eV, or 11% of r²SCAN+rVV10's value. RPBE, without dispersion, has the same sign as r²SCAN+rVV10."}], "notes": ["No rate is given, since the barrier or the vibrations that were calculated don't support one.", "HSE06-D3(BJ)'s values, and any that build on them, are less sure for the saddle, where r²SCAN+rVV10's gap is under 0.3 eV, since exact exchange on so few k-points can open a false gap.", "HSE06-D3(BJ)'s exact exchange is on VASP's coarser grid (PRECFOCK = Fast). "], "states": {"about": "All of these are r²SCAN+rVV10's, unless a key names another method. An atom's number is its place in the cell, and a bonded neighbour is any atom within about 1.3 times the sum of the covalent radii, which at a saddle can be a mere contact. Energies count from the surface before the step, with any arriving gas far away. An imaginary wavenumber is from DFT's curvature along a direction that the optimiser's model gave, so its size is roughly a lower limit. An atom's moment is that within its Voronoi cell. A slab's gap and edges are those of the whole thin slab at its k-points, surface states and underside included, so they aren't the material's own. Those points omit Γ, so they can overstate even the slab's gap, and serve only to compare states. Where a molecule has no bound empty level, its LUMO is a state of its box. The dipole is the whole cell's, and is positive where its positive end is on top. Bader's charges are from VASP's smooth valence density, in basins that critic2 found, and in tests lay up to 0.23 e from those of our DFT code (about 6% of Si's, and 10% of H's). ", "in_order": [{"state": "the surface before the step", "is": "a minimum", "bonded_neighbours_Å": {"P4": "In7 2.51, In8 2.51, In16 2.57", "In8": "P5 2.51, P4 2.51, P20 2.52"}, "bader_charges_e": {"P4": -0.79, "In8": 0.84}, "gap_eV": {"r²SCAN+rVV10": 1.96, "HSE06-D3(BJ)": 2.37}, "band_edges_from_the_vacuum_eV": {"r²SCAN+rVV10": {"highest_filled": -5.61, "lowest_empty": -3.66}, "HSE06-D3(BJ)": {"highest_filled": -5.83, "lowest_empty": -3.46}}, "dipole_e_Å": -0.01}, {"state": "the arriving gas", "is": "a molecule of C₂H₈N₂", "lengths_Å": {"N73–N74": 1.43}, "bonded_neighbours_Å": {"N73": "H83 1.02, H84 1.03, N74 1.43", "N74": "N73 1.43, C75 1.45, C79 1.45"}, "bader_charges_e": {"N73": -0.8, "N74": -0.75}, "homo_lumo_gap_eV": {"r²SCAN+rVV10": 5.08, "HSE06-D3(BJ)": 5.55}}, {"state": "the adsorbed complex", "is": "a minimum off the path, the lowest that was found with the gas whole, which may lie at another site", "energy_eV": -1.41, "lengths_Å": {"N73–N74": 1.44, "N73–In8": 2.34, "H83–In8": 2.79}, "bonded_neighbours_Å": {"In8": "N73 2.34, P4 2.53, P5 2.54, P20 2.54", "N73": "H83 1.03, H84 1.03, N74 1.44, In8 2.34", "N74": "N73 1.44, C75 1.45, C79 1.46", "H83": "N73 1.03"}, "bader_charges_e": {"In8": 0.99, "N73": -0.9, "N74": -0.73, "H83": 0.47, "sum over the atoms from the gas": 0.08}, "gap_eV": {"r²SCAN+rVV10": 1.99, "HSE06-D3(BJ)": 2.41}, "dipole_e_Å": 0.51, "other_bonds_since_the_reactants": "In8–N73 formed"}, {"state": "the path's start", "is": "a minimum", "energy_eV": -1.34, "lengths_Å": {"N73–P4": 3.5, "N74–In8": 2.39, "N73–N74": 1.44}}, {"state": "the saddle", "is": "a saddle", "lengths_Å": {"N73–P4": 2.95, "N74–In8": 2.15, "N73–N74": 3.08}, "angles_deg": {"N74–N73–P4": 71, "N73–N74–In8": 89}, "imaginary_wavenumber_per_cm": 237, "bonded_neighbours_Å": {"P4": "In8 2.53, In16 2.53, In7 2.71", "In8": "N74 2.15, P4 2.53, P5 2.57, P20 2.58", "N73": "H83 1.02, H84 1.02, In7 2.11", "N74": "C75 1.43, C79 1.44, In8 2.15"}, "bader_charges_e": {"P4": -0.74, "In8": 1.03, "N73": -1.25, "N74": -1.09, "sum over the atoms from the gas": -0.44}, "moments_muB": {"cell": 0.0, "N74": 0.53, "P4": -0.37, "N73": -0.37, "P5": 0.16}, "gap_eV": {"r²SCAN+rVV10": 0.22, "HSE06-D3(BJ)": 0.57}, "dipole_e_Å": 0.52, "other_bonds_since_the_reactants": "In7–N73 formed"}, {"state": "the path's end", "is": "a minimum", "energy_eV": -0.93, "lengths_Å": {"N73–P4": 1.84, "N74–In8": 2.15, "N73–N74": 2.73}, "bonded_neighbours_Å": {"P4": "N73 1.84, In16 2.54, In8 2.59", "In8": "N74 2.15, P5 2.51, P4 2.59, P20 2.60", "N73": "H83 1.02, H84 1.09, P4 1.84, In7 2.19", "N74": "C75 1.45, C79 1.46, In8 2.15"}, "bader_charges_e": {"P4": -0.04, "In8": 1.03, "N73": -1.49, "N74": -1.23, "sum over the atoms from the gas": -1.08}, "gap_eV": {"r²SCAN+rVV10": 1.65, "HSE06-D3(BJ)": 2.31}, "dipole_e_Å": 0.2, "other_bonds_since_the_reactants": "In7–N73 formed, and P4–In7 parted"}]}, "structures": {"about": "Positions in Å of the reacting groups and the atoms that hold them, with the vacuum along +z. The slab is periodic in its plane, so two bonded atoms may be printed a cell apart. The minima and saddles are r²SCAN+rVV10's.", "the path's start": "P4 2.04 3.95 15.88; P5 6.22 4.17 16.01; In7 0.06 5.36 15.39; In8 4.05 5.43 15.55; In16 2.07 2.83 13.63; P20 4.15 7.25 13.75; N73 2.20 7.04 17.51; N74 3.55 6.54 17.61; C75 4.51 7.61 17.90; H76 5.52 7.19 17.91; H77 4.45 8.37 17.12; H78 4.29 8.07 18.87; C79 3.57 5.52 18.66; H80 4.57 5.08 18.71; H81 3.32 5.97 19.63; H82 2.84 4.74 18.42; H83 1.94 7.41 18.43; H84 2.23 7.86 16.90", "the saddle": "P4 2.09 3.97 15.93; P5 6.27 4.10 15.99; In7 -0.08 5.54 15.53; In8 4.11 5.47 15.69; In16 2.03 2.91 13.63; P20 4.18 7.20 13.78; N73 0.83 6.27 17.28; N74 3.89 6.48 17.58; C75 4.59 7.71 17.83; H76 5.61 7.56 18.22; H77 4.66 8.31 16.93; H78 4.05 8.31 18.59; C79 3.80 5.65 18.75; H80 4.78 5.40 19.17; H81 3.24 6.18 19.54; H82 3.28 4.71 18.52; H83 0.84 5.66 18.09; H84 1.68 6.84 17.29", "the path's end": "P4 2.40 3.79 16.06; P5 6.42 4.02 16.03; In7 -0.25 5.60 15.34; In8 4.37 5.45 15.74; In16 1.99 2.95 13.69; P20 4.20 7.17 13.81; N73 1.36 5.13 16.76; N74 3.66 6.38 17.54; C75 4.11 7.73 17.81; H76 5.17 7.78 18.12; H77 4.00 8.36 16.92; H78 3.51 8.20 18.61; C79 3.89 5.55 18.72; H80 4.96 5.50 19.01; H81 3.34 5.93 19.58; H82 3.57 4.52 18.53; H83 0.90 4.75 17.58; H84 2.08 5.87 17.10"}, "run_times": ["relaxations with the learned potential PET-MAD and D3(BJ) (72 atoms): 23 s on 8 vCPUs (AMD EPYC).", "search for the step's paths with the learned potential PET-MAD and D3(BJ) (84 atoms): 2,275 s on 16 vCPUs (Intel Xeon).", "r²SCAN+rVV10 relaxation in VASP, with the learned potential PET-MAD choosing the steps, 4 runs (72 to 84 atoms): 824 to 2,587 s each on 32 vCPUs (AMD EPYC, Intel Xeon).", "r²SCAN+rVV10 single point in VASP, after a rough start in RPBE, 10 runs (72 to 84 atoms): 518 to 7,013 s each on 32 vCPUs (AMD EPYC, Intel Xeon).", "r²SCAN+rVV10 relaxation of a molecule in VASP, with the learned potential PET-MAD choosing the steps (12 atoms): 266 s on 8 vCPUs (AMD EPYC).", "r²SCAN+rVV10 single point of a molecule in VASP, after a rough start in RPBE (12 atoms): 103 s on 8 vCPUs (AMD EPYC).", "r²SCAN+rVV10 search for saddles and their ends in VASP, with the learned potential PET-MAD choosing the steps, 2 runs (84 atoms): 32,576 to 87,646 s each on 32 vCPUs (AMD EPYC, Intel Xeon).", "rev-vdW-DF2 single point of a molecule in VASP, after a rough start in RPBE (12 atoms): 57 s on 8 vCPUs (AMD EPYC).", "RPBE single point of a molecule in VASP, after a rough start in RPBE (12 atoms): 34 s on 8 vCPUs (AMD EPYC).", "HSE06-D3(BJ) single point of a molecule in VASP, after a rough start in RPBE (12 atoms): 45 s on 8 vCPUs (AMD EPYC).", "rev-vdW-DF2 single point in VASP, after a rough start in RPBE, 5 runs (72 to 84 atoms): 336 to 752 s each on 32 vCPUs (AMD EPYC, Intel Xeon).", "RPBE single point in VASP, after a rough start in RPBE, 5 runs (72 to 84 atoms): 230 to 511 s each on 32 vCPUs (AMD EPYC, Intel Xeon).", "HSE06-D3(BJ) single point in VASP, after a rough start in RPBE, 5 runs (72 to 84 atoms): 2,267 to 31,800 s each on 32 vCPUs (AMD EPYC, Intel Xeon).", "r²SCAN+rVV10 force constants by finite differences in VASP, 4 runs (72 to 84 atoms): 6,130 to 23,889 s each on 32 vCPUs (AMD EPYC, Intel Xeon).", "r²SCAN+rVV10 force constants by finite differences in VASP (12 atoms): 2,396 s on 8 vCPUs (AMD EPYC).", "search for the lowest product with the learned potential PET-MAD and D3(BJ) (84 atoms): 295 s on 16 vCPUs (Intel Xeon 6975P-C).", "r²SCAN+rVV10 relaxation in VASP, by a preconditioned L-BFGS, 3 runs (84 atoms): 2,344 to 5,644 s each on 32 vCPUs (AMD EPYC)."]}